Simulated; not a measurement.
{"formula": "Sr2Pd4Ga3Si", "space_group": "P-4m2", "property": "orbital make-up of the electronic states", "method": {"name": "r²SCAN, with Löwdin's projections of the states", "program": "our DFT code", "known_error": "In our tests on 61 crystals, our DFT code and VASP agreed within 0.05 eV on a centre and 1 point on a share nine times in ten, but another choice of orbitals often changes a share by 10 to 60% of itself, and typically moves a centre by 0.1 eV, or by 0.3 for an early metal's d and 0.7 for a metal's p."}, "notes": ["Our DFT code projects the states on free atoms' orbitals, made orthogonal by Löwdin's method, and our own script averages over energy, so counts and shares are approximate.", "A shell's centre is the mean energy of the middle 80% of its filled states, over all its element's atoms, and its marks are the means around their 10% and 90% points. Its count includes its share of the bonds, so a formally empty shell has one too.", "Energies are from the Fermi level, and states are counted down to −12 eV, or −17 for Ga 4s, Ga 4p and Si 3p. A shell may have gaps between its marks, so its centre is a mean and needn't be a level. Weight in a distant band can pull a mark far out, and the centre too.", "Densities of states are of both spins, and are converged to about 5%, except beside narrow peaks and in dips. Those at the Fermi level are averaged over about 0.1 eV, so beside a steep edge they take in its tail.", "The rest of the states lies in shells that aren't named, such as most elements' outer s, or in no orbital, as between the atoms. Most metals' empty p shells aren't projected on, so their neighbours' counts and shares take in part of that weight.", "The empty d shell of Sr is projected on for the shares, and not for the counts.", "The d shell of Sr is wide enough to take in part of the neighbours' states, so its weight at the Fermi level can be too high."], "values": {"filled_shells": {"Pd 4d": {"electrons_per_atom": 9.3, "centre_eV": -3.48, "lower_mark_eV": -4.9, "upper_mark_eV": -2.2}, "Ga 4s": {"electrons_per_atom": 1.4, "centre_eV": -6.48, "lower_mark_eV": -8.1, "upper_mark_eV": -1.5}, "Ga 4p": {"electrons_per_atom": 2.2, "centre_eV": -2.72, "lower_mark_eV": -5.4, "upper_mark_eV": -0.4}, "Si 3p": {"electrons_per_atom": 3.0, "centre_eV": -2.9, "lower_mark_eV": -5.9, "upper_mark_eV": -0.4}}, "states_at_the_fermi_level_per_eV_per_atom": 0.46, "mean_states_per_eV_per_atom_in_ranges_from_the_fermi_level": {"−1.5 to 0 eV": 0.42, "−0.3 to 0 eV": 0.5, "0 to 0.3 eV": 0.44, "0 to 1.5 eV": 0.42}, "shares_at_the_fermi_level_percent": {"Ga 4p": 34, "Pd 4d": 21, "Sr 4d": 18, "Si 3p": 13, "Ga 4s": 5, "the rest": 9}, "states_at_the_fermi_level_per_eV_per_atom_of_its_element": {"Sr 4d": 0.42, "Pd 4d": 0.24, "Ga 4s": 0.075, "Ga 4p": 0.51, "Si 3p": 0.6}}, "structure": {"cell": {"a": 4.433, "c": 9.973}, "sites": [["Sr", "2g", 0, 0.5, 0.2498], ["Pd", "1a", 0, 0, 0], ["Pd", "1b", 0.5, 0.5, 0], ["Pd", "2g", 0, 0.5, 0.6198], ["Ga", "1c", 0.5, 0.5, 0.5], ["Ga", "2g", 0, 0.5, 0.8775], ["Si", "1d", 0, 0, 0.5]], "relaxed_in": "r²SCAN", "starting_structure": "a calculated one from the Alexandria database"}, "ground_state": {"method": "r²SCAN", "program": "our DFT code", "energy_above_hull_meV_per_atom": 38, "magnetic_order": "none"}, "notes_on_the_results": {"notes": ["Within 1.5 eV of the Fermi level the density of states, per eV and atom and averaged over about 0.1 eV, is highest (0.52) at −0.10 eV. Within 1.5 eV of the Fermi level it is lowest (0.25) at −1.15 eV."]}, "run_times": {"this_property": ["Our DFT code, r²SCAN single point with density of states, 2 runs (10 atoms, 256 k-points, 1,575-point k-mesh for the density of states): 28 to 41 s each on 16 vCPUs (AMD EPYC).", "Of these, the runs added for the analysis of the shells (methods run: r²SCAN) used 11 vCPU-minutes.", "Of these, the runs added for the analysis of the Fermi level (methods run: r²SCAN) used 7.5 vCPU-minutes.", "A calculation may also rest on runs that weren't added for it."]}}